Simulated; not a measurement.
{"material": "amorphous Sc₀.₉Si₀.₁O₁.₅₅ on 3C-SiC", "family": "amorphous insulators on silicon, germanium and other cubic channels", "design": {"channel": "3C-SiC", "host": "Sc", "guest": "Si", "share": 0.1, "nitrogen": 0}, "what": "one periodic stack of amorphous Sc₀.₉Si₀.₁O₁.₅₅ and 3C-SiC(001), with two interfaces", "formula": "Sc30C60O71Si73", "method": "A stack is periodic, with two abrupt interfaces on 3C-SiC(001), and has no native oxide, interlayer, hydrogen or fixed charge. Both of the channel's faces end in Si. The insulator has just enough extra anions to take the electrons of the faces' cut bonds. The insulator was melted and quenched between the faces by the learned potential PET-MAD, with every mass set to 25 u, under restraints that keep the channel whole, its back bonds free of anions, the anions apart and the film unpolarised. Then r²SCAN relaxed it for up to about eight steps at one k-point, with the channel's inner planes held, and lined up the two sides by the potentials at their atoms. The insulator's edges are medians over 6 cells of the glass alone, which PET-MAD quenched and r²SCAN relaxed. They are from PBE0 with 1/ε∞ of exact exchange, in one snapshot of PET-MAD's zero-point and 300 K vibrations. The channel's edges are HSE06's at r²SCAN's lattice, with the valence edge raised as spin–orbit coupling raises r²SCAN's. The code is our DFT code, but for the channel's lattice and spin–orbit shift and the glass's ε∞, which are VASP's.", "check_against_measurements": {"summary": "This method failed its check, against internal photoemission from one group on 12 channels and photoemission from seven groups on silicon. Between channels, a change in the insulator's conduction edge over the channel's valence edge was 0.68 eV off (root mean square), where 0.5 was allowed and predicting no change gives 0.70. A change of insulator was 0.69 eV off for electrons, against 0.64, and 0.87 for holes, against 0.92. Without silica, both were about twice as far off as predicting no change. Against internal photoemission, the conduction edges of insulators other than silica lay 0.5 eV too low on silicon, on average, and 0.5 eV too high on germanium. Barriers for holes were 0.7 eV too high on average, and Al₂O₃'s and HfO₂'s on silicon 0.9 to 2.3 eV too high. Nine of the alloy channels weren't compared, SiGe among them. The channel's gap, which the barrier for electrons subtracts, is unchecked, as are the density, the permittivity and the bonds.", "properties": {}}, "caveats": ["The potential feels no long-range field, and it sets where the ions near the interface end up, and so the interface's dipole. Melting eight pairs again in r²SCAN moved their mean barriers by up to 0.7 eV, and the standard errors leave that out.", "A stack has a gap if r²SCAN gives it over 0.3 eV at its one k-point. The others are averaged in, and the mean is unsound if they are the majority.", "By our own rule, a cell is partly crystallised if its cations' strongest Bragg peak is over half a perfect crystal's. Glassy ones have 0.15 to 0.4 of it, and some lie between.", "The hybrid's gaps of these glasses can miss those of real films by about 2 eV either way. Silica's is 9.9 eV against a measured 8.9 (Afanas'ev and Stesmans, 2000)."], "this_stack": {"electron_barrier_ev": 2.821, "hole_barrier_ev": 1.122, "r2scan_gap_at_one_k_point_ev": 2.389}, "mean_of_all_stacks": {"electron_barrier_ev": 2.749, "hole_barrier_ev": 1.195, "percent_with_a_gap": 100.0}, "partly_crystallised": false, "strongest_bragg_peak_of_the_cations": 0.332, "mean_atom_of_the_channel_faces": {"bonds_to_insulator_anions": 2.0, "bonds_to_insulator_cations": 0.0, "bonds_along_the_face": 0.0, "share_with_under_four_bonds": 0.0}, "largest_force_left_ev_angstrom": 0.065, "quench_ps": 13.8, "structure_from_learned_potential": {"lattice_angstrom": [[8.708, 4.354, 0.0], [-4.354, 8.708, 0.0], [0.0, 0.0, 29.207]], "sites_fractional": [["Si", 0.0142, 0.0101, 0.4503], ["Si", 0.2938, 0.0951, 0.4394], ["Si", 0.1989, 0.3972, 0.4403], ["Si", 0.4775, 0.501, 0.4495], ["Si", 0.3876, 0.7974, 0.4423], ["Si", 0.6714, 0.8827, 0.4583], ["Si", 0.5664, 0.2031, 0.4586], ["Si", 0.92, 0.3041, 0.4471], ["Si", 0.833, 0.6047, 0.4552], ["Si", 0.1142, 0.7037, 0.443], ["C", 0.2494, 0.2489, 0.4055], ["C", 0.3457, 0.9461, 0.4057], ["C", 0.4452, 0.6468, 0.4087], ["C", 0.548, 0.3517, 0.4148], ["C", 0.6475, 0.0508, 0.4199], ["C", 0.7493, 0.7462, 0.4168], ["C", 0.8554, 0.4538, 0.4132], ["C", 0.9541, 0.1514, 0.4102], ["C", 0.0491, 0.8539, 0.4111], ["C", 0.153, 0.5514, 0.4068], ["Si", 0.0977, 0.1991, 0.3706], ["Si", 0.1957, 0.8996, 0.3707], ["Si", 0.3011, 0.5996, 0.3703], ["Si", 0.4034, 0.3011, 0.3721], ["Si", 0.503, 0.0001, 0.3739], ["Si", 0.6022, 0.697, 0.3745], ["Si", 0.7005, 0.4009, 0.3757], ["Si", 0.7973, 0.0999, 0.3766], ["Si", 0.8962, 0.8012, 0.3749], ["Si", 0.9992, 0.5011, 0.3719], ["C", 0.15, 0.05, 0.3354], ["C", 0.45, 0.15, 0.3354], ["C", 0.35, 0.45, 0.3354], ["C", 0.65, 0.55, 0.3354], ["C", 0.55, 0.85, 0.3354], ["C", 0.85, 0.95, 0.3354], ["C", 0.75, 0.25, 0.3354], ["C", 0.05, 0.35, 0.3354], ["C", 0.95, 0.65, 0.3354], ["C", 0.25, 0.75, 0.3354], ["Si", 0.0, 0.0, 0.2981], ["Si", 0.3, 0.1, 0.2981], ["Si", 0.2, 0.4, 0.2981], ["Si", 0.5, 0.5, 0.2981], ["Si", 0.4, 0.8, 0.2981], ["Si", 0.7, 0.9, 0.2981], ["Si", 0.6, 0.2, 0.2981], ["Si", 0.9, 0.3, 0.2981], ["Si", 0.8, 0.6, 0.2981], ["Si", 0.1, 0.7, 0.2981], ["C", 0.25, 0.25, 0.2609], ["C", 0.35, 0.95, 0.2609], ["C", 0.45, 0.65, 0.2609], ["C", 0.55, 0.35, 0.2609], ["C", 0.65, 0.05, 0.2609], ["C", 0.75, 0.75, 0.2609], ["C", 0.85, 0.45, 0.2609], ["C", 0.95, 0.15, 0.2609], ["C", 0.05, 0.85, 0.2609], ["C", 0.15, 0.55, 0.2609], ["Si", 0.1, 0.2, 0.2236], ["Si", 0.2, 0.9, 0.2236], ["Si", 0.3, 0.6, 0.2236], ["Si", 0.4, 0.3, 0.2236], ["Si", 0.5, 1.0, 0.2236], ["Si", 0.6, 0.7, 0.2236], ["Si", 0.7, 0.4, 0.2236], ["Si", 0.8, 0.1, 0.2236], ["Si", 0.9, 0.8, 0.2236], ["Si", 1.0, 0.5, 0.2236], ["C", 0.15, 0.05, 0.1863], ["C", 0.45, 0.15, 0.1863], ["C", 0.35, 0.45, 0.1863], ["C", 0.65, 0.55, 0.1863], ["C", 0.55, 0.85, 0.1863], ["C", 0.85, 0.95, 0.1863], ["C", 0.75, 0.25, 0.1863], ["C", 0.05, 0.35, 0.1863], ["C", 0.95, 0.65, 0.1863], ["C", 0.25, 0.75, 0.1863], ["Si", 0.0, 0.0, 0.1491], ["Si", 0.3, 0.1, 0.1491], ["Si", 0.2, 0.4, 0.1491], ["Si", 0.5, 0.5, 0.1491], ["Si", 0.4, 0.8, 0.1491], ["Si", 0.7, 0.9, 0.1491], ["Si", 0.6, 0.2, 0.1491], ["Si", 0.9, 0.3, 0.1491], ["Si", 0.8, 0.6, 0.1491], ["Si", 0.1, 0.7, 0.1491], ["C", 0.25, 0.25, 0.1118], ["C", 0.35, 0.95, 0.1118], ["C", 0.45, 0.65, 0.1118], ["C", 0.55, 0.35, 0.1118], ["C", 0.65, 0.05, 0.1118], ["C", 0.75, 0.75, 0.1118], ["C", 0.85, 0.45, 0.1118], ["C", 0.95, 0.15, 0.1118], ["C", 0.05, 0.85, 0.1118], ["C", 0.15, 0.55, 0.1118], ["Si", 0.1035, 0.203, 0.0738], ["Si", 0.2008, 0.9033, 0.076], ["Si", 0.2971, 0.6008, 0.0753], ["Si", 0.3944, 0.2996, 0.0714], ["Si", 0.502, 0.0025, 0.0723], ["Si", 0.6011, 0.7004, 0.0762], ["Si", 0.6987, 0.398, 0.0769], ["Si", 0.7957, 0.0999, 0.0741], ["Si", 0.8974, 0.8033, 0.0758], ["Si", 0.0019, 0.5005, 0.0764], ["C", 0.1528, 0.0503, 0.0374], ["C", 0.4474, 0.1507, 0.0304], ["C", 0.3375, 0.4566, 0.0339], ["C", 0.6474, 0.547, 0.0412], ["C", 0.5572, 0.8471, 0.0366], ["C", 0.8448, 0.9504, 0.0346], ["C", 0.7459, 0.2524, 0.0386], ["C", 0.0519, 0.3566, 0.0362], ["C", 0.9508, 0.6524, 0.041], ["C", 0.2509, 0.7532, 0.0394], ["Si", 0.0005, 0.0062, 0.0029], ["Si", 0.2982, 0.0721, 0.9934], ["Si", 0.1784, 0.4371, 0.9931], ["Si", 0.4961, 0.5093, 0.0038], ["Si", 0.4053, 0.7918, 0.0035], ["Si", 0.7069, 0.8704, 0.9957], ["Si", 0.5984, 0.2276, 0.9961], ["Si", 0.8968, 0.3009, 0.0046], ["Si", 0.8047, 0.5815, 0.0085], ["Si", 0.0932, 0.7236, 0.0059], ["O", 0.7777, 0.217, 0.5882], ["O", 0.3562, 0.6423, 0.7959], ["O", 0.5347, 0.5694, 0.4954], ["Sc", 0.1521, 0.1079, 0.6294], ["O", 0.1347, 0.0674, 0.7056], ["O", 0.7835, 0.5622, 0.5062], ["O", 0.2214, 0.458, 0.5532], ["O", 0.9546, 0.158, 0.9755], ["O", 0.6019, 0.3328, 0.6714], ["O", 0.6898, 0.6497, 0.6799], ["O", 0.904, 0.4522, 0.7036], ["Sc", 0.8024, 0.081, 0.6386], ["O", 0.0482, 0.525, 0.6275], ["O", 0.6052, 0.0299, 0.6488], ["Sc", 0.3794, 0.7948, 0.6272], ["O", 0.9329, 0.4149, 0.8818], ["Sc", 0.5572, 0.8946, 0.8151], ["Sc", 0.2172, 0.7928, 0.7998], ["O", 0.4127, 0.1393, 0.4745], ["O", 0.4583, 0.8224, 0.6998], ["O", 0.7753, 0.8544, 0.6185], ["O", 0.9225, 0.7052, 0.7464], ["Sc", 0.0419, 0.6098, 0.6958], ["O", 0.4163, 0.1671, 0.7151], ["Sc", 0.7245, 0.7202, 0.5577], ["Sc", 0.9542, 0.163, 0.5441], ["O", 0.6593, 0.1584, 0.7791], ["O", 0.7608, 0.9386, 0.838], ["O", 0.9392, 0.105, 0.8797], ["Sc", 0.4699, 0.1766, 0.6497], ["O", 0.1651, 0.3772, 0.9423], ["O", 0.8276, 0.2647, 0.49], ["Sc", 0.7562, 0.576, 0.7395], ["O", 0.6565, 0.5065, 0.8842], ["O", 0.194, 0.7732, 0.7307], ["Sc", 0.3934, 0.5969, 0.5464], ["O", 0.7293, 0.2598, 0.857], ["O", 0.1574, 0.1666, 0.5599], ["Sc", 0.5403, 0.5682, 0.8157], ["O", 0.9465, 0.3809, 0.5599], ["Sc", 0.8786, 0.7721, 0.815], ["O", 0.6676, 0.7349, 0.7836], ["Sc", 0.2509, 0.4765, 0.6285], ["O", 0.331, 0.4353, 0.4726], ["Si", 0.5894, 0.2107, 0.8272], ["O", 0.496, 0.34, 0.8141], ["Sc", 0.0244, 0.5972, 0.8946], ["O", 0.2909, 0.271, 0.6263], ["O", 0.5786, 0.2688, 0.5097], ["Si", 0.7807, 0.4239, 0.8578], ["O", 0.3598, 0.9241, 0.9743], ["O", 0.9738, 0.2231, 0.6558], ["Sc", 0.0736, 0.2134, 0.9126], ["O", 0.0682, 0.3519, 0.4717], ["O", 0.02, 0.7949, 0.6581], ["Sc", 0.6643, 0.8525, 0.6831], ["O", 0.4596, 0.6529, 0.9744], ["O", 0.5415, 0.3755, 0.9753], ["O", 0.0447, 0.8608, 0.9761], ["O", 0.5093, 0.8516, 0.4741], ["Sc", 0.8931, 0.0988, 0.809], ["Sc", 0.7289, 0.0609, 0.8969], ["Sc", 0.0536, 0.2922, 0.718], ["O", 0.7399, 0.5182, 0.5954], ["O", 0.4613, 0.4307, 0.583], ["O", 0.2523, 0.6938, 0.5873], ["O", 0.8518, 0.446, 0.9779], ["O", 0.5297, 0.7152, 0.5865], ["Sc", 0.5788, 0.521, 0.6375], ["O", 0.541, 0.5095, 0.7456], ["Sc", 0.8849, 0.3935, 0.6287], ["Sc", 0.3252, 0.9788, 0.7194], ["O", 0.7577, 0.711, 0.9778], ["O", 0.9447, 0.7347, 0.5688], ["Sc", 0.0403, 0.5564, 0.5539], ["O", 0.2539, 0.7425, 0.4735], ["O", 0.0079, 0.9298, 0.7925], ["O", 0.9306, 0.014, 0.4966], ["O", 0.9919, 0.2397, 0.777], ["Sc", 0.3203, 0.2841, 0.5491], ["Sc", 0.7254, 0.3792, 0.5407], ["O", 0.8562, 0.7016, 0.8852], ["O", 0.2242, 0.1254, 0.948], ["Sc", 0.5489, 0.3009, 0.7398], ["Si", 0.9418, 0.838, 0.6114], ["O", 0.0837, 0.6909, 0.8413], ["O", 0.5272, 0.7506, 0.862], ["O", 0.3213, 0.9936, 0.6405], ["O", 0.7713, 0.488, 0.8068], ["O", 0.9804, 0.0002, 0.6015], ["O", 0.3636, 0.9373, 0.7877], ["O", 0.6705, 0.1593, 0.9539], ["O", 0.7339, 0.8551, 0.5081], ["Sc", 0.6645, 0.7034, 0.907], ["Sc", 0.0046, 0.9071, 0.7215], ["O", 0.3912, 0.5956, 0.6586], ["O", 0.5433, 0.0816, 0.8584], ["O", 0.8216, 0.9778, 0.7036], ["O", 0.1935, 0.4709, 0.707], ["O", 0.1295, 0.5976, 0.9715], ["Sc", 0.3687, 0.6301, 0.7264], ["O", 0.1666, 0.0494, 0.4703], ["O", 0.6751, 0.9063, 0.9426], ["O", 0.9916, 0.6504, 0.4763]]}, "structure_after_r2scan": {"lattice_angstrom": [[8.708, 4.354, 0.0], [-4.354, 8.708, 0.0], [0.0, 0.0, 29.207]], "sites_fractional": [["Si", 0.0153, 0.0096, 0.4505], ["Si", 0.2971, 0.098, 0.4392], ["Si", 0.2023, 0.3964, 0.4385], ["Si", 0.4763, 0.5004, 0.4468], ["Si", 0.389, 0.797, 0.4429], ["Si", 0.677, 0.8763, 0.4581], ["Si", 0.5742, 0.2004, 0.4564], ["Si", 0.9224, 0.3033, 0.4464], ["Si", 0.8306, 0.6003, 0.4552], ["Si", 0.1116, 0.7039, 0.4418], ["C", 0.2519, 0.2482, 0.4041], ["C", 0.3475, 0.9469, 0.4062], ["C", 0.4444, 0.6481, 0.4076], ["C", 0.5496, 0.3503, 0.4135], ["C", 0.6511, 0.0487, 0.4195], ["C", 0.7488, 0.7428, 0.4158], ["C", 0.8547, 0.4514, 0.4128], ["C", 0.9544, 0.1499, 0.4099], ["C", 0.0493, 0.8556, 0.4104], ["C", 0.1525, 0.551, 0.406], ["Si", 0.0983, 0.1985, 0.3707], ["Si", 0.1969, 0.9007, 0.3712], ["Si", 0.3005, 0.6001, 0.3701], ["Si", 0.4046, 0.3006, 0.3716], ["Si", 0.5042, 0.9996, 0.3743], ["Si", 0.6018, 0.6971, 0.3743], ["Si", 0.7013, 0.4002, 0.3754], ["Si", 0.7986, 0.0991, 0.3764], ["Si", 0.8961, 0.8007, 0.3751], ["Si", 0.9987, 0.5007, 0.372], ["C", 0.15, 0.05, 0.3354], ["C", 0.45, 0.15, 0.3354], ["C", 0.35, 0.45, 0.3354], ["C", 0.65, 0.55, 0.3354], ["C", 0.55, 0.85, 0.3354], ["C", 0.85, 0.95, 0.3354], ["C", 0.75, 0.25, 0.3354], ["C", 0.05, 0.35, 0.3354], ["C", 0.95, 0.65, 0.3354], ["C", 0.25, 0.75, 0.3354], ["Si", 0.0, 0.0, 0.2981], ["Si", 0.3, 0.1, 0.2981], ["Si", 0.2, 0.4, 0.2981], ["Si", 0.5, 0.5, 0.2981], ["Si", 0.4, 0.8, 0.2981], ["Si", 0.7, 0.9, 0.2981], ["Si", 0.6, 0.2, 0.2981], ["Si", 0.9, 0.3, 0.2981], ["Si", 0.8, 0.6, 0.2981], ["Si", 0.1, 0.7, 0.2981], ["C", 0.25, 0.25, 0.2609], ["C", 0.35, 0.95, 0.2609], ["C", 0.45, 0.65, 0.2609], ["C", 0.55, 0.35, 0.2609], ["C", 0.65, 0.05, 0.2609], ["C", 0.75, 0.75, 0.2609], ["C", 0.85, 0.45, 0.2609], ["C", 0.95, 0.15, 0.2609], ["C", 0.05, 0.85, 0.2609], ["C", 0.15, 0.55, 0.2609], ["Si", 0.1, 0.2, 0.2236], ["Si", 0.2, 0.9, 0.2236], ["Si", 0.3, 0.6, 0.2236], ["Si", 0.4, 0.3, 0.2236], ["Si", 0.5, 1.0, 0.2236], ["Si", 0.6, 0.7, 0.2236], ["Si", 0.7, 0.4, 0.2236], ["Si", 0.8, 0.1, 0.2236], ["Si", 0.9, 0.8, 0.2236], ["Si", 1.0, 0.5, 0.2236], ["C", 0.15, 0.05, 0.1863], ["C", 0.45, 0.15, 0.1863], ["C", 0.35, 0.45, 0.1863], ["C", 0.65, 0.55, 0.1863], ["C", 0.55, 0.85, 0.1863], ["C", 0.85, 0.95, 0.1863], ["C", 0.75, 0.25, 0.1863], ["C", 0.05, 0.35, 0.1863], ["C", 0.95, 0.65, 0.1863], ["C", 0.25, 0.75, 0.1863], ["Si", 0.0, 0.0, 0.1491], ["Si", 0.3, 0.1, 0.1491], ["Si", 0.2, 0.4, 0.1491], ["Si", 0.5, 0.5, 0.1491], ["Si", 0.4, 0.8, 0.1491], ["Si", 0.7, 0.9, 0.1491], ["Si", 0.6, 0.2, 0.1491], ["Si", 0.9, 0.3, 0.1491], ["Si", 0.8, 0.6, 0.1491], ["Si", 0.1, 0.7, 0.1491], ["C", 0.25, 0.25, 0.1118], ["C", 0.35, 0.95, 0.1118], ["C", 0.45, 0.65, 0.1118], ["C", 0.55, 0.35, 0.1118], ["C", 0.65, 0.05, 0.1118], ["C", 0.75, 0.75, 0.1118], ["C", 0.85, 0.45, 0.1118], ["C", 0.95, 0.15, 0.1118], ["C", 0.05, 0.85, 0.1118], ["C", 0.15, 0.55, 0.1118], ["Si", 0.1041, 0.2025, 0.0735], ["Si", 0.2009, 0.9032, 0.0758], ["Si", 0.2973, 0.6008, 0.0751], ["Si", 0.396, 0.2991, 0.0715], ["Si", 0.5029, 0.0013, 0.072], ["Si", 0.6021, 0.699, 0.0756], ["Si", 0.6991, 0.3977, 0.0763], ["Si", 0.7961, 0.0994, 0.0738], ["Si", 0.8978, 0.8016, 0.0754], ["Si", 0.0023, 0.5001, 0.0755], ["C", 0.1536, 0.0503, 0.0371], ["C", 0.4499, 0.1498, 0.0308], ["C", 0.3403, 0.4554, 0.0346], ["C", 0.649, 0.5463, 0.0401], ["C", 0.5579, 0.8454, 0.0359], ["C", 0.8457, 0.949, 0.0345], ["C", 0.7474, 0.2516, 0.0381], ["C", 0.0541, 0.3553, 0.0349], ["C", 0.9503, 0.6511, 0.04], ["C", 0.2502, 0.7535, 0.0396], ["Si", 0.0017, 0.005, 0.0027], ["Si", 0.3028, 0.072, 0.9943], ["Si", 0.1867, 0.4365, 0.9934], ["Si", 0.4968, 0.5083, 0.003], ["Si", 0.4043, 0.7904, 0.0032], ["Si", 0.7091, 0.8674, 0.9955], ["Si", 0.5999, 0.2266, 0.9954], ["Si", 0.8978, 0.2991, 0.0036], ["Si", 0.8054, 0.5792, 0.0063], ["Si", 0.0934, 0.7235, 0.0054], ["O", 0.857, 0.2194, 0.5868], ["O", 0.4143, 0.6108, 0.7915], ["O", 0.5423, 0.5662, 0.4908], ["Sc", 0.2189, 0.0961, 0.6259], ["O", 0.1946, 0.0535, 0.7084], ["O", 0.7861, 0.5533, 0.5066], ["O", 0.3147, 0.4463, 0.5629], ["O", 0.9564, 0.1561, 0.9738], ["O", 0.6672, 0.3136, 0.6719], ["O", 0.7596, 0.642, 0.6812], ["O", 0.9709, 0.4401, 0.703], ["Sc", 0.8746, 0.0715, 0.635], ["O", 0.1303, 0.5233, 0.6297], ["O", 0.6761, 0.0146, 0.641], ["Sc", 0.4419, 0.7862, 0.6261], ["O", 0.9783, 0.3963, 0.8818], ["Sc", 0.61, 0.8783, 0.8166], ["Sc", 0.2852, 0.7594, 0.8002], ["O", 0.4187, 0.1436, 0.4733], ["O", 0.5239, 0.8074, 0.6978], ["O", 0.8458, 0.8429, 0.6167], ["O", 0.9889, 0.6904, 0.7488], ["Sc", 0.1112, 0.5972, 0.6985], ["O", 0.4908, 0.1433, 0.7174], ["Sc", 0.7933, 0.7149, 0.5575], ["Sc", 0.019, 0.1816, 0.5378], ["O", 0.7261, 0.1435, 0.7834], ["O", 0.7961, 0.8941, 0.8538], ["O", 0.9691, 0.0975, 0.8793], ["Sc", 0.5403, 0.1536, 0.6518], ["O", 0.1877, 0.3871, 0.9407], ["O", 0.8476, 0.2672, 0.4929], ["Sc", 0.824, 0.5633, 0.7405], ["O", 0.7085, 0.5149, 0.8806], ["O", 0.258, 0.754, 0.7302], ["Sc", 0.4733, 0.5844, 0.5533], ["O", 0.7608, 0.2579, 0.8625], ["O", 0.2212, 0.1622, 0.5577], ["Sc", 0.5997, 0.5554, 0.8156], ["O", 0.0342, 0.3924, 0.558], ["Sc", 0.9421, 0.7554, 0.8189], ["O", 0.7314, 0.7183, 0.7866], ["Sc", 0.3149, 0.4342, 0.6381], ["O", 0.3327, 0.4355, 0.4702], ["Si", 0.6373, 0.2008, 0.828], ["O", 0.5462, 0.3252, 0.81], ["Sc", 0.0873, 0.5719, 0.8961], ["O", 0.3768, 0.2448, 0.6219], ["O", 0.5973, 0.2573, 0.5086], ["Si", 0.8263, 0.4162, 0.8587], ["O", 0.3603, 0.9234, 0.974], ["O", 0.0576, 0.2183, 0.6526], ["Sc", 0.0909, 0.2178, 0.9123], ["O", 0.0742, 0.3459, 0.4691], ["O", 0.0818, 0.7795, 0.6596], ["Sc", 0.7304, 0.843, 0.6789], ["O", 0.4519, 0.65, 0.9749], ["O", 0.5411, 0.374, 0.9743], ["O", 0.0462, 0.8612, 0.9756], ["O", 0.5148, 0.8488, 0.4738], ["Sc", 0.9366, 0.0939, 0.8092], ["Sc", 0.761, 0.0607, 0.9004], ["Sc", 0.1132, 0.274, 0.7193], ["O", 0.8147, 0.5118, 0.5974], ["O", 0.569, 0.4101, 0.5803], ["O", 0.322, 0.7081, 0.5788], ["O", 0.8534, 0.4426, 0.9763], ["O", 0.6056, 0.705, 0.5913], ["Sc", 0.655, 0.5076, 0.6399], ["O", 0.609, 0.4966, 0.7423], ["Sc", 0.9652, 0.3887, 0.6237], ["Sc", 0.383, 0.9624, 0.7202], ["O", 0.7591, 0.7082, 0.9751], ["O", 0.0161, 0.7274, 0.5674], ["Sc", 0.144, 0.5649, 0.5609], ["O", 0.2505, 0.7453, 0.4713], ["O", 0.0389, 0.9213, 0.7933], ["O", 0.942, 0.0172, 0.4987], ["O", 0.0428, 0.2251, 0.7784], ["Sc", 0.397, 0.2678, 0.5481], ["Sc", 0.752, 0.3706, 0.5446], ["O", 0.9232, 0.6769, 0.8878], ["O", 0.237, 0.1335, 0.9489], ["Sc", 0.6186, 0.2872, 0.7399], ["Si", 0.012, 0.8254, 0.6118], ["O", 0.1432, 0.6721, 0.8413], ["O", 0.5615, 0.7335, 0.8594], ["O", 0.3836, 0.9794, 0.6431], ["O", 0.824, 0.4601, 0.8052], ["O", 0.0523, 0.9861, 0.6023], ["O", 0.4209, 0.9125, 0.7871], ["O", 0.6726, 0.1591, 0.9531], ["O", 0.7495, 0.842, 0.5061], ["Sc", 0.7273, 0.7269, 0.8997], ["Sc", 0.0612, 0.8955, 0.7233], ["O", 0.4512, 0.5764, 0.6541], ["O", 0.5877, 0.069, 0.8564], ["O", 0.8851, 0.9715, 0.7001], ["O", 0.2582, 0.4411, 0.7071], ["O", 0.136, 0.5973, 0.972], ["Sc", 0.4445, 0.6206, 0.7234], ["O", 0.1679, 0.0567, 0.4695], ["O", 0.6914, 0.9088, 0.9423], ["O", 0.9854, 0.6538, 0.473]]}, "definitions": "The barrier for holes is the channel's valence edge less the insulator's, and that for electrons is the insulator's conduction edge less the channel's. By our own rule, the glass's valence edge passes over one filled level for every 20 anions, which in oxides usually puts it 0.2 to 0.7 eV under the highest, and with nitrogen can put it further. Its conduction edge passes over up to as many empty levels that are spread over fewer than ten atoms.", "run_times": ["r²SCAN and HSE06 on the channel's crystal in our DFT code (8 atoms): 9 s on 16 vCPUs (AMD EPYC).", "melt, quench and vibrations of the glass with PET-MAD, 6 runs (107 atoms): 1,843 to 2,151 s each on 4 vCPUs (AMD EPYC).", "r²SCAN relaxation of the glass in our DFT code, 6 runs (107 atoms): 164 to 900 s each on 16 vCPUs (AMD EPYC, Intel Xeon).", "levels of the glass in our DFT code, once with HSE06 and twice with dielectric-dependent PBE0, 6 runs (107 atoms): 231 to 603 s each on 16 vCPUs (AMD EPYC, Intel Xeon).", "melt and quench of the insulator on the channel with PET-MAD, 10 runs (234 atoms): 559 to 1,504 s each on 16 vCPUs (AMD EPYC, Intel Xeon).", "r²SCAN relaxation of the stack in our DFT code, 10 runs (234 atoms): 95 to 248 s each on 16 vCPUs (AMD EPYC, Intel Xeon)."]}